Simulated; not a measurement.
{"film": "amorphous Sn–Zn oxide (Sn:Zn = 1:1)", "defect": "a proton", "series": "Protons in whole cells of amorphous oxides, from film to film", "method": "Plane-wave PAW DFT in our DFT code, at the one k-point (¼, ¼, ¼) and at the film's own fixed lattice. r²SCAN found the structures, with the middle of a smooth cutoff at 330 eV in the searches and then at 540 eV. HSE06, DD-PBE0 and HISS are single points at those structures, at 510 eV. DD-PBE0 has 1/ε∞ = 0.263 of exact exchange, by the film's calculated ε∞, and HISS is a double range-separated hybrid. An even number of electrons was relaxed without spin, and then tested for a lower magnetic state in r²SCAN, but not in the hybrids. \"HSE06, relaxed\" has each structure converged again in HSE06. The search alone was at the k-point (½, ½, ½). A site is named by the metals about its O in the perfect film. The proton was relaxed from three starts on every O, and from more on the lower ones, with no anneal of the film. The hydride was relaxed in holes throughout the cell, and again about the lowest. A minimum or a hop wasn't kept if its atoms that move over 0.5 Å are 20 or more, and form a chain across the cell, and so join their own images. A glass can relax for good when it's disturbed. So at low or limiting minima the defect was undone and the film relaxed, and any gain of over 0.05 eV was added back there, and at each minimum that is nearer to that film than to the first. That test can miss a gain, so a low site may still owe some of its depth to one. It can also find a gain that a form hadn't taken, which puts that form too high. At −1, H was also searched throughout the cell as a hydroxyl beside two electrons that metals trap, mostly by drawing two metals together as the O between them made way, or by making room for a lone pair on any Sn, Sb or Ge. That search was at (¼, ¼, ¼), and passed over any form whose undoing left the glass itself lower. Each such form has its own correction for images. It had no hops, so how fast it arises is unknown. Hops between those minima were then tried in rounds, the likeliest to carry the flow first, by nudged elastic bands or from guessed saddles, and each saddle was converged and relaxed down both sides. It gets the lesser of their gains, and lies no lower than either. A converged elastic band also joins its own ends, at its top, and a low one that failed to was run longer, with twice the images. A band can step over a narrow saddle or a gain, or pass through a minimum or a hop that spans the cell, and so may join its ends too low. The search paired only minima whose O lie within 3.5 Å in the perfect film, and tried at most two hops between two O. But the film can shift two O together, so a last stage also allowed pairs whose O lie further apart, and any hop that was guessed to be low. It tried those that were likely to lower the way across, in up to six rounds. The long-range barrier is the top of the lowest way that was found from a site to its own periodic image, over the cell's lowest site, without the zero-point energy. The diffusivity D is that of one defect in equilibrium on the whole periodic network, as the mean of three axes. The search aims at the lowest way in any direction, so D is often that of one channel, which repeats from cell to cell. Rates are from harmonic transition-state theory with quantum modes and no thermal expansion, times Skodje and Truhlar's tunnelling factor for a parabolic barrier. A prefactor is one saddle's rate divided by exp(−barrier/kT), so it includes the zero-point energy, which the barrier leaves out. Every method's rate has r²SCAN's prefactor, in which any other mode within 15 cm⁻¹ of zero counts as 15. The modes are the whole cell's, at the search's settings. A site's share of the time includes its vibrations' free energy, and a rate from the lowest site counts only for that site's share. Only the sites and saddles that matter most were converged at 540 eV, and have their own hybrids and modes. The rest keep the search's energies, moved as those moved on average, though a hybrid can reorder them by a few tenths of an eV. A step's free energy is never taken as lower than that of either end. Where unconverged minima more than halved D in that way, the weightiest were converged too. A missed hop would make D too low, and a missed deeper site too high. A real film also has rarer and deeper sites than one cell, and other defects that trap, so fewer defects should move more slowly there. A formation energy has the Fermi level at the same method's conduction edge, with the atoms at rest, counts O from ½O₂ and H from ½H₂, and has Kumagai and Oba's correction for a charge's images, as the mean over the cell's converged structures at that charge. The level is the Fermi level at which the lowest forms that were found at the two charges tie, wherever they lie in the cell. It's counted from that edge, so one in the gap is negative. D at the edge is for the Fermi level at the conduction edge, if the proton freely becomes the cell's lowest hydride or, where that was searched, its lowest hydroxyl beside two trapped electrons, which are assumed not to move. It counts H's own three modes in each. A hydride can in fact hop, which may raise it by several decades where the (+1/−1) level is in the gap, while a lower form at −1 would lower it. A metal counts as bonded to O and to H within 2.6 and 2.35 Å for Sn and 2.5 and 2.25 Å for Zn. A bond to O is broken or made if it passes that by 0.15 Å on both sides. Each quantity is over those cells that have it.", "film's_making": "The film is modelled by 6 cubic and periodic cells of 155 atoms, with no surface and no hydrogen of their own. They're fully oxidised (Sn at +4, Zn at +2), so no cation dopes them, and they have no carriers. A learned potential cooled each from a melt, at 30 K/ps from 1,900 to 700 K, at no pressure. Its cations began mixed at random, and cells so small can't show whether they would separate. r²SCAN relaxed the cells to zero pressure, though a cube keeps a shear stress, mostly of 1 to 2 GPa, and aged them: it put a vacancy (neutral, and +2) or a proton at each O, or a hydride beside each metal atom, relaxed, undid that and relaxed again, and kept forms that were over 0.04 eV lower with no O–O or metal–metal bond. A wider search can still find lower ones. A sputtered or ALD film isn't made so, and its structure may differ.", "known_errors": {"sites": "The following tests are of the same methods in amorphous In–Ga–Zn oxides, and not in this film. In six cells of different compositions, r²SCAN's search for the proton went on with more starts at every O and about 70% more hops, which lowered the lowest site in one, by 0.06 eV. An anneal by a learned potential, of 32 ps at up to 900 K, then led to a deeper site in two, by 0.12 and 0.18 eV (9 and 15% of the long-range barrier), or in all six, by up to 0.5, if changes that span the cell count. None of those cells was of lowered density. Some of a site's depth in a hybrid may be a gain of the film's that r²SCAN lacks. The remaining tests were of defects at single sites in such films. Forms in five compositions were relaxed again in cells eight times as large, in r²SCAN at the lower cutoff and with no new search. Some bare vacancies then gave their electrons to the band, and fell by 0.4 to 1.5 eV (30% of r²SCAN's gap or more), so the small cell can hold forms that a film wouldn't. They were all three neutral ones whose filled level lay within 0.3 eV of the conduction edge, three of 13 from there to 0.7, and seven of nine at +1 within 0.6, but none of 13 deeper forms. With electrons kept at the defect, 39 levels moved by 0.05 eV (root mean square; 4% of that gap), and 81 formation energies by 0.06, but 20 others, in which more than five atoms move over 0.5 Å, by 0.18 (15%). At the same structures, 16 r²SCAN levels differed in VASP by 0.04 eV, and 40 formation energies by 0.07 (root mean squares; 3 and 5% of the gap). From each method's conduction edge, 29 levels lay on average 0.57 eV higher in r²SCAN than in the RPA with G₀W₀'s edge, and 0.40 higher in HSE06 (19 and 14% of G₀W₀'s gap). DD-PBE0's and HISS's differed from the RPA's by 2 and 5% of it (root mean squares), though their gaps are 17% wider. Those tests were made before the hydroxyl was searched at −1. With about twice the starts its energy stayed within 0.05 eV at 17 of 24 sites, fell at six, by up to 0.3 eV (about 25% of r²SCAN's gap), and rose at one, by 0.4. A site then also starts from the whole cell's other minima, which lowered about one in eight, by a median of 0.3 eV and up to 1.2. Others may be missed by as much. In cells eight times as large, 20 forms with two electrons trapped beside one H were relaxed again too. Five of the nine whose filled level lay over r²SCAN's conduction edge or within 0.3 eV of it gave them to the band, but none of 11 deeper ones. With their electrons kept, their levels moved by 0.05 eV (root mean square; 3% of r²SCAN's gap). With the hydroxyl, 13 r²SCAN levels differed in VASP by 0.02 eV (2% of the gap), and 11 lay on average 0.57 eV over the RPA's, HSE06's 0.36 over, DD-PBE0's 0.04 under and HISS's 0.06 over (19, 12, 1 and 2% of G₀W₀'s gap). The correction for images puts its whole charge at the H, which by a model of two point charges lowers its level by about 0.02 eV.", "diffusion": "The following tests are of the same methods in amorphous In–Ga–Zn oxides, and not in this film. In six cells of different compositions, r²SCAN's search went on with more starts at every O and about 70% more hops, but within its limits on which minima it pairs. That moved the barrier by at most 0.04 eV (3%), and D at 300 °C by at most 0.4 of a decade. An anneal by a learned potential, of 32 ps at up to 900 K, then led to a deeper site in two, by 0.12 and 0.18 eV (9 and 15% of the barrier, and about a decade in D), or in all six, by up to 0.5, if changes that span the cell count. In 14 cells the lowest site and the two weightiest saddles were converged again in a cell eight times as large, in r²SCAN at the lower cutoff and with no new search. The heights of 27 saddles moved by 0.12 eV (root mean square; 9% of the mean barrier), and by up to 0.3, while 1 didn't converge. None of those cells was of lowered density. Some of a site's depth in a hybrid may be a gain of the film's that r²SCAN lacks. The remaining tests were of single hops in such films. At the full cutoff and with opposite finite differences, 12 hops' r²SCAN prefactors moved by 0.08 of a decade (root mean square; 20%), but the harmonic approximation itself wasn't tested. At the same structures, 31 r²SCAN barriers differed in VASP by 0.05 eV (root mean square; 6%). Against the RPA at the same structures, 36 barriers of defects with H were on average 12% lower in r²SCAN, and 7 to 8% in HSE06 and DD-PBE0, while HISS's scattered by 12%. For 24 of bare vacancies, the root mean square difference was 5% in HSE06 and DD-PBE0, 10% in r²SCAN and 14% in HISS."}, "lab_check": {"sites": "Nothing that this method gives for defects in this film has been checked against measurements. Against six measured amorphous oxides with Sn or Mg, HSE06's gaps were on average 31% too narrow, and HISS's and DD-PBE0's 12 and 15% off (root mean squares). What follows is of the same method in oxides of In, Ga and Zn alone. We found no measured thermodynamic level or formation energy of this defect in an amorphous film, so those and their trends with composition are unchecked. r²SCAN and HSE06 make H a shallow donor in crystalline ZnO, In₂O₃ and β-Ga₂O₃, as H or muonium is observed to be, while DD-PBE0 and HISS put its (+1/−1) level 0.3 eV under β-Ga₂O₃'s conduction edge. In dense amorphous InGaZnO₄ each method makes the lowest H⁺ stabler than the lowest H⁻ up to the conduction edge, in all eight cells, and in HSE06 no neutral atom was stable at any of 58 sites, as measured carriers and muons imply. A hydroxyl beside two trapped electrons, which was searched after that check, is stabler than the cell's lowest H⁺ at the edge in one of them in DD-PBE0 and HISS, and in none in r²SCAN or HSE06. With no bar set, H⁻'s filled level there (at the 50 or so sites where it stood out from the valence band) was on average 27% shallower in HSE06 than a measured state that grows with H but may be OH's, and 3 to 6% deeper in HISS and DD-PBE0. Five of hydrogen's harmonic wavenumbers in crystalline ZnO and In₂O₃ were 5.3% from measured ones in r²SCAN (root mean square, with the stretches' anharmonicity taken out), which just misses our bar of 5%. HSE06's gap of amorphous InGaZnO₄ is 21% under measured ones, and DD-PBE0's and HISS's are 8 to 9% over.", "diffusion": "Nothing that this method gives for defects in this film has been checked against measurements. Against six measured amorphous oxides with Sn or Mg, HSE06's gaps were on average 31% too narrow, and HISS's and DD-PBE0's 12 and 15% off (root mean squares). What follows is of the same method in oxides of In, Ga and Zn alone. For H⁺ in crystalline In₂O₃, HSE06's diffusivity at 450 °C was 6 times the measured one, within our bar of 30 times, but its activation energy was 44% (0.21 eV) too high, which misses our bar of 25%. In amorphous InGaZnO₄, HSE06's diffusivity (a geometric mean of eight cells) was off from four measured ones by a factor of 12 (from the logarithms' root mean square), within the bar of 30, being about 12 times too low at 100 °C and 19 times too high at 400. Its activation energy was 54% (0.44 eV) over the slope through those four, which misses the bar of 25%, and the other methods' were 46 to 68% over. The search was widened after the first comparison, in which HSE06 had a factor of 14 and 61%. The four are from one study, by way of a later paper's figure, of films rich in H whose ratio we took to be 1:1:1, and don't lie on one line: deuterium's slope up to 200 °C is 0.89 eV, and H's from 300 °C is 1.29. In crystalline ZnO, where we set no bar as measured slopes disagree, HSE06's diffusivity at 300 °C was about 85 times two measured ones, which traps may lower. Models of films' anneals and transistors' drift that were built on like calculations have missed their tests against measurements."}, "density_g/cm³": 6.2, "cells": 6, "the level (+1/−1) between a cell's lowest forms, with H⁻ alone at −1, from the conduction edge, in eV": {"cells": 6}, "the level (+1/−1) between a cell's lowest forms, with the lower of H⁻ and a hydroxyl beside two trapped electrons, from the conduction edge, in eV": {"cells": 6, "note": "In 1 of those cells it rests on a trap that is shallow in r²SCAN, and half or more of such forms ionised in a larger cell of an In–Ga–Zn oxide."}, "a cell's lowest formation energy at charge +1, with the Fermi level at the conduction edge, in eV": {"cells": 6}, "a cell's lowest formation energy at charge −1 as H⁻, with the Fermi level at the conduction edge, in eV": {"cells": 6}, "the long-range barrier at charge +1, in eV": {"cells": 6}, "D's activation energy from 100 to 400 °C, in eV": {"cells": 6}, "the formation energy at charge +1 at the top of the lowest way of hops across a cell, with the Fermi level at the conduction edge, in eV": {"cells": 6}, "log10 of D, in cm²/s, at 100 °C": {"cells": 6}, "log10 of D, in cm²/s, at 200 °C": {"cells": 6}, "log10 of D, in cm²/s, at 300 °C": {"cells": 6}, "log10 of D, in cm²/s, at 400 °C": {"cells": 6}, "log10 of D at the edge, in cm²/s, at 100 °C": {"cells": 6}, "log10 of D at the edge, in cm²/s, at 200 °C": {"cells": 6}, "log10 of D at the edge, in cm²/s, at 300 °C": {"cells": 6}, "log10 of D at the edge, in cm²/s, at 400 °C": {"cells": 6}}